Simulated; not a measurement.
{"formula": "MgAgSb", "space_group": "F-43m", "property": "phonon spectrum", "method": {"name": "harmonic phonons by finite displacements in r²SCAN", "program": "Our DFT code for the forces and phonopy 4.13 for the interpolation, with our own scripts for the force constants and sums", "known_error": "In our tests of r²SCAN, 11 of 136 crystals with a measured structure had an imaginary mode, and in 7 crystals whose lowest mode was at 20i to 73i cm⁻¹, VASP's lay within 9 cm⁻¹ of it."}, "notes": ["The force constants are from frozen waves at 8 distinct wavevectors, on a superlattice that is at least 18 Å across.", "The LO–TO splitting is from Born charges and ε∞ found by perturbation theory in our DFT code with r²SCAN.", "The optical frequencies at Γ are without the shift of the longitudinal modes.", "The zone's boundary is listed only where a wave doubles the cell.", "The dispersion's lines are in the reciprocal axes of the conventional cell, and run from Γ up to the wave that doubles the primitive cell. A point with * is interpolated, which is least sure for the lowest branches, and can make a real mode imaginary. At ζ = 0 the longitudinal modes have their shift for that direction.", "A negative frequency is an imaginary one.", "The values leave out spin–orbit coupling.", "The remaining notes are on the crystal's structure and ground state.", "A crystal with this formula and space group has been made, but this one began from another, predicted structure, and needn't have the same arrangement of atoms.", "With spin–orbit coupling a gap in r²SCAN is usually too narrow, so it needn't be nearer the real one than the gap without."], "caution": "Some of these results are doubtful; see the notes after them.", "structure": {"cell": {"a": 6.659}, "sites": [["Mg", "4a", 0, 0, 0], ["Ag", "4b", 0.5, 0.5, 0.5], ["Sb", "4c", 0.25, 0.25, 0.25]], "relaxed_in": "r²SCAN", "starting_structure": "a calculated one from the Open Quantum Materials Database"}, "values": {"has_imaginary_modes": null, "highest_frequency_cm-1": 235, "optical_frequencies_at_gamma_cm-1": [86, 86, 86, 204, 204, 204], "highest_longitudinal_frequency_at_gamma_cm-1": 234, "frequencies_at_zone_boundary_cm-1": {"X": [-6, -6, 69, 96, 96, 136, 203, 203, 229], "L": [4, 4, 58, 95, 95, 134, 204, 204, 234]}, "dispersion_cm-1": {"(ζ, 0, 0)": {"ζ = 0": [0, 0, 0, 86, 86, 93, 204, 204, 234], "ζ = 1/4*": [22, 22, 42, 88, 88, 97, 203, 203, 235], "ζ = 1/2": [26, 26, 65, 95, 95, 112, 200, 200, 234], "ζ = 3/4*": [16, 16, 69, 98, 98, 128, 201, 201, 231], "ζ = 1": [-6, -6, 69, 96, 96, 136, 203, 203, 229]}, "(ζ, ζ, 0)": {"ζ = 0": [0, 0, 0, 86, 86, 93, 204, 204, 234], "ζ = 1/4*": [23, 32, 51, 89, 94, 101, 203, 205, 231], "ζ = 1/2": [30, 46, 62, 95, 98, 125, 201, 207, 219], "ζ = 3/4*": [18, 47, 66, 96, 97, 137, 202, 204, 217], "ζ = 1": [-6, -6, 69, 96, 96, 136, 203, 203, 229]}, "(ζ, ζ, ζ)": {"ζ = 0": [0, 0, 0, 86, 86, 93, 204, 204, 234], "ζ = 1/8*": [16, 16, 40, 87, 87, 97, 203, 203, 234], "ζ = 1/4": [20, 20, 59, 91, 91, 111, 202, 202, 234], "ζ = 3/8*": [12, 12, 59, 95, 95, 127, 203, 203, 234], "ζ = 1/2": [4, 4, 58, 95, 95, 134, 204, 204, 234]}}, "density_of_states": {"bin_width_cm-1": 20, "percent_of_modes": [3, 14, 9, 8, 21, 4, 8, 0, 0, 0, 26, 7], "percent_imaginary": "<0.1"}, "mean_frequency_cm-1": null, "zero_point_energy_meV_per_atom": null, "vibrational_entropy_J_per_K_mol_atoms": null, "isochoric_heat_capacity_J_per_K_mol_atoms": null}, "ground_state": {"method": "r²SCAN", "program": "our DFT code", "energy_above_hull_meV_per_atom": 35, "magnetic_order": "none"}, "notes_on_the_results": {"notes": ["It isn't settled whether any mode is imaginary. The lowest calculated mode is 6i cm⁻¹ at X. That mode's stiffness is within the calculation's noise of zero. It has 53% of its kinetic energy on Ag and 40% on Sb, and moves the atoms mostly across the wavevector. Ag moves furthest.", "The sums over the modes don't count as values, since they need every mode to be real, which is in doubt. With every imaginary mode taken as a real one of the same size, the sums over the zone give a mean frequency of 119 cm⁻¹, a zero-point energy of 22.1 meV per atom, and at 298 K an entropy of 45.1 and a heat capacity of 24.1 J/(K·mol of atoms). The lowest gap in the spectrum runs from 69 to 86 cm⁻¹.", "The remaining notes are on the crystal's structure and ground state.", "Another structure of this formula, one from the Materials Project in space group F-43m too but with its atoms arranged differently, lies 15 meV per atom below the crystal.", "Another structure of this formula, a measured one (COD 1543081) in space group I-4c2, lies 12 meV per atom below the crystal.", "Without spin–orbit coupling, a narrow gap in r²SCAN of a compound of Sb, Te, Hg or Tl can be too wide as well as too narrow."]}, "run_times": {"this_property": ["Our DFT code, r²SCAN single point, 3 runs (3 atoms, 1,024 k-points): 13 to 47 s each on 4 vCPUs (Intel Xeon), summing to 1.8 min.", "Our DFT code, r²SCAN single point, 21 runs: from 18 s to 63 s (both of those: 12 atoms, 256 k-points) on 16 vCPUs, summing to 14 min.", "Our DFT code, r²SCAN DFPT permittivity and Born charges with their ground state (3 atoms, 8×8×8 k-mesh, further k-points of its own for the field's response): 37 s on 4 vCPUs (Intel Xeon).", "phonopy, phonon spectrum and thermal properties from given force constants (3 atoms): 1 s on 4 vCPUs (AMD EPYC).", "phonopy, phonon density of states from given force constants (3 atoms): 1 s on 4 vCPUs (AMD EPYC).", "phonopy, phonon dispersion from given force constants (3 atoms): 2 s on 4 vCPUs (AMD EPYC).", "Together these used 3.8 vCPU-hours."]}}